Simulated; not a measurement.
{"step": "Al(CH3)3Cl* → Al(CH3)3* + Cl*", "face": "Cu(111)", "about": "Part of a network of reactions for the thermal atomic layer deposition of Cu on itself. The slab was cut from the crystal at rev-vdW-DF2's lattice (a = 3.608 Å), and is 6.2 Å thick, with its lowest 50% of atoms held. In rev-vdW-DF2's tests of this slab with Cl, CO and an adatom, a finer k-mesh than the energies' moved an energy of adsorption by up to 0.02 eV (1.4%), a wider cell (where the site was the same) by 0.03 eV (2.2%), and more held layers by 0.04 eV (3.0%), where the percentages are of those energies' mean size.", "method": "Plane-wave PAW DFT in our DFT code. rev-vdW-DF2 made the structures and vibrations, from starts that learned potentials proposed, and r²SCAN+rVV10, optB88-vdW and RPBE are single points on those structures. optB88-vdW is close kin to rev-vdW-DF2, so their agreement shows little, and RPBE has no dispersion, so it binds large fragments too weakly. A star marks what is adsorbed. Each fragment is alone in its cell on a clean face, where a film that grows is crowded and rough. Energies are electronic, with no zero-point energy unless they say so. The slab is Cu64, with its lowest 32 atoms held, in a cell of 0.90 nm² by 25 Å, with a dipole correction. Its k-mesh is 2×2 shifted for structures and 4×4 shifted for energies, which are extrapolated from a Gaussian smearing of 0.2 eV. Each energy had a search for lower electronic states. rev-vdW-DF2's also tested for a magnet, and the other methods have spin only where it found one. Wavenumbers are with the slab held still, so by the reduced mass the stretch of a bond to one of its atoms is too low, by up to about half where that atom is much the lighter. Reactants and products are each at their lowest found, and apart, from runs that aren't among those timed here. For a metal complex that any cycle doses, a whole silane, H2, O2, O3 and N2O, that is only among the forms in which it lands from the gas. Atoms count as bonded within 1.22 times the sum of their covalent radii plus 0.1 Å, and hollows of different stacking aren't told apart.", "search": "The learned potential PET-MAD began 18 scans and 40 guesses with the bonds half made, and refined the lowest, which it also tried at 24 other places. Another learned potential climbed from 32 copies of the lowest tops. DFT tried 4 of the lowest paths, and a lower one may exist. Moves between sites and conformers are taken to be faster than the step. One calculator jumped between all these structures, which is the likely cause of any warning on its trajectory's energy.", "known_errors": ["Against 15 barriers of small molecules on Ru, Rh, Ir and NiAl, derived from measurements (three are those of functionals that match molecular beams, one of them RPBE), the mean absolute error was 0.41 eV (46% of the mean size) in rev-vdW-DF2, 0.50 (55%) in r²SCAN+rVV10, 0.35 (39%) in optB88-vdW and 0.16 (18%) in RPBE. On average rev-vdW-DF2 put the 7 from the gas 0.56 eV (77%) too low, the 5 splittings on the surface 0.29 eV (31%) too low and the 3 recombinations 0.28 eV (22%) too high. In rev-vdW-DF2, 29 differences between them of over 0.2 eV (0.87 on average) were 58% off, and 86% had the right sign. So rev-vdW-DF2 missed our pass mark (0.2 eV and 25%, with differences under 50% off and 85% right in sign). RPBE met it. Trends between faces are barely tested. No measured case had a halogen, a precursor or a large ligand, or was on Mo or a silicide.", "In all 26 whole reactions that were checked against tabulated enthalpies (of metal halides, carbonyls and RuO₄), all four methods put the way from the gaseous precursor to the film too far uphill, by a mean 1.6 to 1.9 eV a molecule (47% to 57% of the mean size). Their spread doesn't show this error, and how it's shared among the steps is unknown.", "A random 162 steps were searched again on PET-MAD alone, about three times as hard and from another seed. In rev-vdW-DF2 its top was over 0.1 eV lower (about 14% of a typical barrier) in 24, and that much higher in 11. Only 10 of the lower ones were converged saddles that lead to the products, and those were at most 0.5 eV lower.", "As a test of the program alone, VASP made r²SCAN+rVV10 single points on the same structures for 1099 steps of smaller fragments without spin. Its barriers differed from our DFT code's by a mean 0.004 eV (0.6% of their mean size), and by at most 0.03."], "outcome": "On the lowest proposed path DFT couldn't converge this step's saddle, so the barrier is only an estimate, which may be too high or too low. The top is no stationary point: DFT relaxed it with its reacting coordinates held where PET-MAD's path was highest, and with springs on any other bond within the adsorbate that was about to part. ", "reaction_energy_eV": {"rev-vdW-DF2": -0.17, "r²SCAN+rVV10": -0.33, "optB88-vdW": -0.11, "RPBE": 0.09, "range": "0.42 eV, 240% of their mean size (0.22 eV without RPBE)", "signs": "differ, but only by RPBE's"}, "in_rev-vdW-DF2": {"apart": {"Al(CH3)3Cl*": "Cl to 2 Cu", "Al(CH3)3*": "Al to 3 Cu", "Cl*": "Cl to 3 Cu"}, "at_the_top": {"bonds_to_the_slab_Å": {"Cl14–Cu(s)": [2.39, 2.39, 2.49]}, "own_bonds_Å": {"Al1–C2": 1.98, "Al1–C6": 1.96, "Al1–C10": 1.97}, "bader_charge_e": -0.55, "bader_charges_e": {"Al1": 2.25, "C2": -0.72, "C6": -0.72, "C10": -0.73, "Cl14": -0.53}, "work_function_eV": {"clean": 5.02, "with_it": 4.94}, "d_band_centre_of_the_bonded_atoms_when_clean_eV": -2.44, "largest_move_of_a_slab_atom_Å": 0.08, "wavenumbers_cm-1": "35i 17 41 44 58 77 79 89 103 126 133 165 168 182 208 499 509 555 569 615 629 680 720 725 1151 1159 1183 1367 1380 1382 1391 1401 1405 2864 2889 2922 2934 2954 2958 2968 2986 3012", "structure_Å": "Al1 0.00 0.00 3.74; C2 -1.81 0.58 3.18; H3 -2.47 0.63 4.07; H4 -2.28 -0.13 2.47; H5 -1.82 1.58 2.73; C6 0.97 1.15 5.01; H7 0.46 1.15 5.99; H8 0.99 2.19 4.66; H9 2.01 0.83 5.18; C10 0.61 -1.83 3.32; H11 0.81 -2.40 4.25; H12 -0.14 -2.40 2.74; H13 1.55 -1.82 2.75; Cl14 2.60 1.18 1.92; Cu(s) 1.38 2.01 0.04; Cu(s) 2.71 -0.28 0.04; Cu(s) 4.01 2.00 0.04"}}, "run_times": ["a search for a fragment's poses with the learned potential PET-MAD (78 atoms): 1,031 s on 16 vCPUs (AMD EPYC).", "a search for a step's saddles with the learned potential PET-MAD (78 atoms): 1,043 s on 16 vCPUs (AMD EPYC).", "rev-vdW-DF2 search for a saddle and its ends in our DFT code, with the learned potential PET-MAD choosing the steps (78 atoms): 1,549 s on 16 vCPUs (Intel Xeon).", "rev-vdW-DF2 relaxation of a slab in our DFT code (64 atoms): 33 s on 16 vCPUs (AMD EPYC).", "rev-vdW-DF2 single point on a slab in our DFT code, with a search for lower electronic states, 3 runs (64 to 78 atoms): 22 to 426 s each on 16 vCPUs (AMD EPYC, Intel Xeon).", "r²SCAN+rVV10 single point on a slab in our DFT code, with a search for lower electronic states, 2 runs (64 to 78 atoms): 210 to 566 s each on 16 vCPUs (AMD EPYC, Intel Xeon).", "optB88-vdW single point on a slab in our DFT code, with a search for lower electronic states, 2 runs (64 to 78 atoms): 73 to 170 s each on 16 vCPUs (Intel Xeon).", "RPBE single point on a slab in our DFT code, with a search for lower electronic states, 2 runs (64 to 78 atoms): 50 to 73 s each on 16 vCPUs (AMD EPYC).", "searches for saddles and their ends with a learned potential, and not DFT (78 atoms): 20 s on one shared H100.", "rev-vdW-DF2 force constants of an adsorbate by finite differences in our DFT code, 3 runs (78 atoms): 450 to 784 s each on 16 vCPUs (AMD EPYC, Intel Xeon)."]}